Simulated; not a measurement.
{"step": "AlH* → Al* + H*", "face": "Ir(111)", "about": "Part of a network of reactions for the thermal atomic layer deposition of Ir on itself. The slab was cut from the crystal at rev-vdW-DF2's lattice (a = 3.859 Å), and is 11.1 Å thick, with its lowest 67% of atoms held. In rev-vdW-DF2's tests of this slab with Cl, CO and an adatom, a finer k-mesh than the energies' moved an energy of adsorption by up to 0.02 eV (1.0%), a wider cell (where the site was the same) by 0.05 eV (2.3%), and more held layers by 0.06 eV (2.9%), where the percentages are of those energies' mean size.", "method": "Plane-wave PAW DFT in our DFT code. rev-vdW-DF2 made the structures and vibrations, from starts that learned potentials proposed, and r²SCAN+rVV10, optB88-vdW and RPBE are single points on those structures. optB88-vdW is close kin to rev-vdW-DF2, so their agreement shows little, and RPBE has no dispersion, so it binds large fragments too weakly. A star marks what is adsorbed. Each fragment is alone in its cell on a clean face, where a film that grows is crowded and rough. Energies are electronic, with no zero-point energy unless they say so. The slab is Ir96, with its lowest 64 atoms held, in a cell of 1.03 nm² by 27.5 Å, with a dipole correction. Its k-mesh is 2×2 shifted for structures and 3×3 shifted for energies, which are extrapolated from a Gaussian smearing of 0.2 eV. Each energy had a search for lower electronic states. rev-vdW-DF2's also tested for a magnet, and the other methods have spin only where it found one. Wavenumbers are with the slab held still, so by the reduced mass the stretch of a bond to one of its atoms is too low, by up to about half where that atom is much the lighter. Reactants and products are each at their lowest found, and apart, from runs that aren't among those timed here. Atoms count as bonded within 1.22 times the sum of their covalent radii plus 0.1 Å, and hollows of different stacking aren't told apart.", "search": "The learned potential PET-MAD began 18 scans and 40 guesses with the bonds half made, and refined the lowest, which it also tried at 24 other places. Another learned potential climbed from 32 copies of the lowest tops. DFT tried 2 of the lowest paths, and a lower one may exist. Moves between sites and conformers are taken to be faster than the step. One calculator jumped between all these structures, which is the likely cause of any warning on its trajectory's energy.", "known_errors": ["Against 15 barriers of small molecules on Ru, Rh, Ir and NiAl, derived from measurements (three are those of functionals that match molecular beams, one of them RPBE), the mean absolute error was 0.41 eV (46% of the mean size) in rev-vdW-DF2, 0.50 (55%) in r²SCAN+rVV10, 0.35 (39%) in optB88-vdW and 0.16 (18%) in RPBE. On average rev-vdW-DF2 put the 7 from the gas 0.56 eV (77%) too low, the 5 splittings on the surface 0.29 eV (31%) too low and the 3 recombinations 0.28 eV (22%) too high. In rev-vdW-DF2, 29 differences between them of over 0.2 eV (0.87 on average) were 58% off, and 86% had the right sign. So rev-vdW-DF2 missed our pass mark (0.2 eV and 25%, with differences under 50% off and 85% right in sign). RPBE met it. Trends between faces are barely tested. No measured case had a halogen, a precursor or a large ligand, or was on Mo or a silicide.", "In all 26 whole reactions that were checked against tabulated enthalpies (of metal halides, carbonyls and RuO₄), all four methods put the way from the gaseous precursor to the film too far uphill, by a mean 1.6 to 1.9 eV a molecule (47% to 57% of the mean size). Their spread doesn't show this error, and how it's shared among the steps is unknown.", "A random 162 steps were searched again on PET-MAD alone, about three times as hard and from another seed. In rev-vdW-DF2 its top was over 0.1 eV lower (about 14% of a typical barrier) in 24, and that much higher in 11. Only 10 of the lower ones were converged saddles that lead to the products, and those were at most 0.5 eV lower.", "As a test of the program alone, VASP made r²SCAN+rVV10 single points on the same structures for 1099 steps of smaller fragments without spin. Its barriers differed from our DFT code's by a mean 0.004 eV (0.6% of their mean size), and by at most 0.03."], "outcome": "The top is a saddle that was converged on DFT's forces, with a negative curvature along its mode. DFT relaxations from its two sides gave the structures before and after it. Those could stop at 0.05 eV/Å, so either may be a shelf and no true minimum. The Al–H distance is already 2.13 Å in the minimum before this saddle, which is past what counts as a bond. ", "top_above_the_reactants_eV": {"r²SCAN+rVV10": 0.12, "optB88-vdW": 0.22, "RPBE": 0.3}, "reaction_energy_eV": {"rev-vdW-DF2": -0.03, "r²SCAN+rVV10": -0.06, "optB88-vdW": 0.03, "RPBE": 0.13, "range": "0.19 eV, of values near zero (0.09 eV without RPBE)", "signs": "differ, but only by RPBE's"}, "rates": {"about": "By transition-state theory, at kT/h over the highest in free energy of the top and the two sides, with no tunnelling, diffusion or count of equivalent paths. Where two fragments meet, a constant is per site, and is to be multiplied by both coverages. The adsorbate's atoms vibrate harmonically on a rigid slab, with imaginary modes and those under 50 cm⁻¹ raised to that, which understates the entropy of what is loosely bound.", "°C": [200, 300, 400], "forward": {"rev-vdW-DF2_zero_point_change_to_the_top_eV": -0.03, "rev-vdW-DF2_prefactor_over_the_top_at_300_°C_per_s": "6.5e+12", "log10_rate_constant_per_s": {"rev-vdW-DF2": [11.6, 11.9, 12.1], "r²SCAN+rVV10": [11.8, 12.0, 12.2], "optB88-vdW": [10.8, 11.2, 11.4], "RPBE": [9.9, 10.5, 10.9], "range": [1.9, 1.5, 1.3], "range_without_RPBE": [1.0, 0.8, 0.8]}}, "backward": {"rev-vdW-DF2_zero_point_change_to_the_top_eV": -0.05, "rev-vdW-DF2_prefactor_over_the_top_at_300_°C_per_s": "8.4e+12", "log10_rate_constant_per_s": {"rev-vdW-DF2": [11.6, 11.8, 12.0], "r²SCAN+rVV10": [11.5, 11.7, 12.0], "optB88-vdW": [11.3, 11.6, 11.9], "RPBE": [11.6, 11.9, 12.0], "range": [0.3, 0.3, 0.1], "range_without_RPBE": [0.3, 0.2, 0.1]}}}, "in_rev-vdW-DF2": {"apart": {"AlH*": "Al to 3 Ir", "Al*": "Al to 3 Ir", "H*": "H to 1 Ir"}, "along_the_path": {"before": {"eV_against_the_top_on_the_structures_mesh": -0.09, "parting_Al1–H2_Å": 2.13, "bonded": "Al to 3 Ir; H to 1 Ir"}, "top": {"eV_against_the_top_on_the_structures_mesh": 0.0, "parting_Al1–H2_Å": 2.77, "bonded": "Al to 3 Ir; H to 1 Ir"}, "after": {"eV_against_the_top_on_the_structures_mesh": -0.02, "parting_Al1–H2_Å": 3.01, "bonded": "Al to 3 Ir; H to 2 Ir"}}, "at_the_top": {"bonds_to_the_slab_Å": {"Al1–Ir(s)": [2.44, 2.45, 2.48], "H2–Ir(s)": [1.65]}, "bader_charge_e": 1.3, "bader_charges_e": {"Al1": 1.37, "H2": -0.08}, "work_function_eV": {"clean": 5.75, "with_it": 5.12}, "d_band_centre_of_the_bonded_atoms_when_clean_eV": -2.13, "largest_move_of_a_slab_atom_Å": 0.15, "wavenumbers_cm-1": "383i 186 194 288 315 1826", "structure_Å": "Al1 0.00 0.00 1.88; H2 2.55 -0.99 1.41; Ir(s) -1.36 -0.87 0.04; Ir(s) 1.52 -0.87 0.12; Ir(s) 0.08 1.62 0.04"}}, "run_times": ["a search for a fragment's poses with the learned potential PET-MAD (98 atoms): 99 s on 16 vCPUs (AMD EPYC).", "a search for a step's saddles with the learned potential PET-MAD (98 atoms): 1,325 s on 16 vCPUs (AMD EPYC).", "rev-vdW-DF2 search for a saddle and its ends in our DFT code, with the learned potential PET-MAD choosing the steps, 4 runs (98 atoms): 211 to 574 s each on 16 vCPUs (AMD EPYC, Intel Xeon).", "rev-vdW-DF2 relaxation of a slab in our DFT code (96 atoms): 58 s on 16 vCPUs (AMD EPYC).", "rev-vdW-DF2 single point on a slab in our DFT code, with a search for lower electronic states, 3 runs (96 to 98 atoms): 30 to 457 s each on 16 vCPUs (AMD EPYC).", "r²SCAN+rVV10 single point on a slab in our DFT code, with a search for lower electronic states, 2 runs (96 to 98 atoms): 206 to 293 s each on 16 vCPUs (AMD EPYC).", "optB88-vdW single point on a slab in our DFT code, with a search for lower electronic states, 2 runs (96 to 98 atoms): 52 to 78 s each on 16 vCPUs (AMD EPYC).", "RPBE single point on a slab in our DFT code, with a search for lower electronic states, 2 runs (96 to 98 atoms): 39 to 53 s each on 16 vCPUs (AMD EPYC).", "searches for saddles and their ends with a learned potential, and not DFT (98 atoms): 15 s on one shared H100.", "rev-vdW-DF2 force constants of an adsorbate by finite differences in our DFT code (98 atoms): 503 s on 16 vCPUs (Intel Xeon)."]}